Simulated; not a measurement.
{"formula": "TiV5Ru6", "space_group": "Immm", "property": "relaxed structure and formation energy", "method": {"name": "r²SCAN", "program": "dft", "known_error": "On magnetic metals in our tests, it missed measured formation enthalpies by 0.08 eV per atom and volumes by 2% on average. Its competing phases and elements may have used any of our builds. Put on one zero, their energies agreed within 0.13 meV per atom in nine of ten, but about one magnetic run in fifty ended in another state."}, "notes": ["A learned potential took the relaxation's first steps, and DFT finished it. No distortion of lower symmetry was looked for, except any that an order of spins or orbitals brings, so the crystal may be unstable against one.", "The hull is built from a list of measured and predicted phases of these elements, in the same method. Most of those were relaxed by a learned potential and then loosely by DFT, which in a few left the potential's cell as it was.", "In our tests the cohesive energies of 22 transition metals missed by 0.4 eV per atom on average, and a compound carries its elements' errors in proportion.", "The states at the Fermi level are averaged over about 0.1 eV.", "A label such as V1 counts that element's sites, in the structure's order.", "The formation energy is relative to ω-Ti (lower in r²SCAN than its usual form), bcc V and hcp Ru.", "Our list of phases has no other structure of this formula, so none was compared.", "r²SCAN can give a metal moments that are too large, or that the real one lacks, and can choose the wrong order."], "caution": "Some of these results are doubtful; see the notes after them.", "structure": {"cell": {"a": 4.242, "b": 6.013, "c": 12.783}, "sites": [["Ti", "2a", 0, 0, 0], ["V", "2d", 0.5, 0, 0.5], ["V", "4i", 0, 0, 0.332], ["V", "4j", 0.5, 0, 0.1711], ["Ru", "4h", 0, 0.2497, 0.5], ["Ru", "8l", 0, 0.2499, 0.1645]], "relaxed_in": "r²SCAN", "before_relaxation": {"source": "a calculated one from the Alexandria database", "space_group": "Immm", "cell": {"a": 4.275, "b": 6.024, "c": 12.888}, "sites": [["Ti", "2a", 0, 0, 0], ["V", "2d", 0.5, 0, 0.5], ["V", "4i", 0, 0, 0.3313], ["V", "4j", 0.5, 0, 0.1725], ["Ru", "4h", 0, 0.2494, 0.5], ["Ru", "8l", 0, 0.2499, 0.1638]]}}, "values": {"formation_energy_eV_per_atom": -0.388, "energy_above_hull_meV_per_atom": 25, "cohesive_energy_eV_per_atom": 5.87, "band_gap_eV": 0.0, "states_at_fermi_level_per_eV_per_atom": 0.86, "unenhanced_sommerfeld_coefficient_mJ_per_K2_per_mol_of_atoms": 2.02, "density_g_per_cm3": 9.26, "volume_Å3_per_atom": 13.59, "magnetic_order": "ferromagnetic", "kind_of_order_is_decided_in_this_method": false, "net_moment_μB_per_formula_unit": 3.83, "dimensions_of_bonding": 3, "is_polar": false, "nearest_neighbours_Å": {"Ti–Ru": 2.58, "V–Ru": 2.58}, "neighbours": {"Ti": "8 Ru (4 at 2.58 and 4 at 2.60 Å) and 6 V (2 at 3.01 and 4 at 3.05 Å)", "V1": "8 Ru (4 at 2.59 and 4 at 2.60 Å), 2 Ti at 3.01 Å and 4 V at 3.02 Å", "V2": "8 Ru (4 at 2.60 and 4 at 2.62 Å) and 6 V (2 at 2.95, 2 at 3.01 and 2 at 3.02 Å)", "V3": "8 Ru (2 at 2.58, 4 at 2.60 and 2 at 2.66 Å), 4 V (2 at 2.95 and 2 at 3.01 Å) and 2 Ti at 3.05 Å", "Ru1": "6 V (2 at 2.60, 2 at 2.62 and 2 at 2.66 Å), 2 Ti at 2.60 Å and 6 Ru (4 at 2.99, 1 at 3.00 and 1 at 3.01 Å)", "Ru2": "7 V at 2.58 to 2.62 Å, 1 Ti at 2.58 Å and 6 Ru (2 at 2.99, 2 at 3.01 and 2 at 3.05 Å)"}, "lowest_mixture_of_other_formulas": [{"formula": "V5Ru3", "space_group": "Cmmm", "share_of_atoms": 0.417, "formation_energy_eV_per_atom": -0.367, "structure_is_from": "Alexandria"}, {"formula": "V3Ru5", "space_group": "Pbam", "share_of_atoms": 0.417, "formation_energy_eV_per_atom": -0.29, "structure_is_by_analogy": true}, {"formula": "TiRu", "space_group": "Pm-3m", "share_of_atoms": 0.167, "formation_energy_eV_per_atom": -0.839, "structure_is_from": "the Materials Project"}], "energy_above_that_mixture_meV_per_atom": 25}, "notes_on_the_results": {"notes": ["The magnetic order is undecided, since the lowest states are too close to rank with confidence."]}, "run_times": {"relaxation_and_ground_state": ["The learned potential PET-OMat, first guess at the structure, which DFT may not use (12 atoms): 10 s on 4 vCPUs (AMD EPYC).", "r²SCAN single point, 8 runs (12 atoms): from 21 s (243 k-points, light settings) to 2.0 min (243 k-points, spin-polarised, light settings) on 4 vCPUs (Intel Xeon), summing to 7.9 min.", "r²SCAN single point, 23 runs (spin-polarised): from 12 s (12 atoms, 320 k-points, light settings) to 4.1 min (48 atoms, 128 k-points) on 16 vCPUs, summing to 35 min.", "r²SCAN relaxation, 8 runs (spin-polarised): from 28 s (12 atoms, 243 k-points, 7 steps) to 9.4 min (48 atoms, 60 k-points, 19 steps) on 16 vCPUs, summing to 25 min.", "r²SCAN single point, 5 runs (spin-polarised, light settings): from 1.9 min (24 atoms, 200 k-points) to 23 min (24 atoms, 216 k-points) on 16 vCPUs, summing to 37 min.", "r²SCAN single point with band energies (12 atoms, 512 k-points, bands at 210 k-points, spin-polarised): 24 s on 16 vCPUs (AMD EPYC).", "Together these used 27 vCPU-hours."]}}